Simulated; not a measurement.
{"formula": "Li2CrCl4", "space_group": "C2/m", "property": "refractive index and optical absorption", "method": {"name": "r²SCAN+U by independent particles, moved to HSE06's gap, without excitons, local fields, phonons or spin–orbit coupling", "program": "dft", "known_error": "We have no test on magnets, and in our tests on 54 other crystals with direct gaps over 1.2 eV, it missed the refractive index measured below the gap by 3% on average."}, "notes": ["The onsets share the error of HSE06's gap. In our tests on 44 magnetic insulators of 3d metals, HSE06 missed the measured gap, mostly an edge of absorption, by 0.7 eV on average, and was usually too wide.", "The remaining notes are on the crystal's structure and ground state.", "In our tests on five chlorides and bromides, the gap in r²SCAN with a U was up to 1.5 eV too narrow.", "r²SCAN+U can choose the wrong magnetic order, or give one to a crystal that really has none."], "caution": "Some of these results are doubtful; see the notes after them.", "structure": {"cell": {"a": 7.393, "b": 10.086, "c": 3.727, "beta": 93.33}, "sites": [["Li", "4e", 0.25, 0.25, 0], ["Cr", "2c", 0, 0, 0.5], ["Cl", "4h", 0, 0.2396, 0.5], ["Cl", "4i", 0.2427, 0, 0.9558]], "relaxed_in": "r²SCAN+U (U = 1 eV on Cr)", "starting_structure": "a calculated one from the Materials Project"}, "values": {"refractive_index_at_long_wavelengths": 1.72, "electronic_permittivity": 2.98, "refractive_index_at_589_nm": 1.75, "refractive_index_at_589_nm_by_polarisation": {"at 33° from a": 1.72, "along b": 1.76, "at 36° from c": 1.77}, "birefringence_at_long_wavelengths": 0.05, "birefringence_at_589_nm": 0.053, "abbe_number": 40, "onset_of_direct_absorption_at_1_per_μm_eV": 3.35, "onset_above_band_gap_eV": 0.08, "onset_of_direct_absorption_at_10_per_μm_eV": 6.32, "direct_absorption_at_589_nm_per_μm": 0, "efficiency_of_an_ideal_solar_cell_0.5_μm_thick_by_direct_absorption_percent": 1.4}, "ground_state": {"method": "r²SCAN+U", "program": "dft", "energy_above_hull_meV_per_atom": 7, "magnetic_order": "antiferromagnetic"}, "notes_on_the_results": {"notes": ["Every transition is moved up by 1.69 eV, which makes the least direct gap 3.35 eV, as in HSE06. The band gap in HSE06 is 3.27 eV, and without phonons nothing is absorbed between the two.", "The transition across r²SCAN+U's least direct gap is weak: its Kane energy 2|p|²/m is 0.06 eV, as a mean over polarisations. No transition at that point up to 3.0 eV higher has a mean Kane energy of 1 eV.", "Some polarisation reaches 1 per μm at 3.35 eV, and at 3.45 eV all of them do, a spread of 0.09 eV. The first polarisation lies at 35° from c and the last along b, 90° apart.", "Up to 10 eV, the mean ε₂, smoothed, has peaks of 0.31 at 3.5 eV, 1.4 at 7.6 eV and 2.8 at 9.3 eV.", "The shift exceeds the gap that it corrects, so the strength of the absorption near the edge is uncertain. Where that absorption is strong, the index is uncertain too, even at long wavelengths. In a magnet one shift for all transitions is crude, and those within an ion's own shell, which colour many such crystals, are missing.", "The remaining notes are on the crystal's structure and ground state.", "The crystal lies 7 meV per atom above another structure of this formula, one from the Materials Project in space group C2/c."]}, "run_times": {"this_property": ["HSE06 single point with band energies (14 atoms, 3×3×3 k-mesh, bands at 6 k-points, spin-polarised): 32 s on 16 vCPUs (AMD EPYC).", "r²SCAN+U single point with independent-particle optics, 2 runs (14 atoms, 144 k-points, spin-polarised): 20 s (1 k-point for the optics, 33 empty bands) and 6.2 min (64 empty bands) on 16 vCPUs (AMD EPYC).", "Together these used 1.9 vCPU-hours."]}}